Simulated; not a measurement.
{"material": "amorphous B₁O₀.₉₁N₀.₃₉ on 4H-SiC", "family": "amorphous insulators on GaN and silicon carbide", "design": {"channel": "4H-SiC", "host": "B", "guest": null, "share": 0.4, "nitrogen": 0.3}, "what": "one periodic stack of amorphous B₁O₀.₉₁N₀.₃₉ and 4H-SiC(0001), with two interfaces", "formula": "B58C120H24N26O60Si120", "method": "Quenched from the melt with the learned potential PET-MAD, and partly relaxed in r²SCAN with the channel's inner planes held. The barriers use this stack's line-up, HSE06 edges for the channel, and dielectric-dependent PBE0 edges for the vibrating glass. The channel is two mirrored halves, whose backs are capped with hydrogen and face each other across a gap.", "check_against_measurements": {"summary": "Barriers for holes were compared with 18 photoemission values from three groups, mostly of simple oxides on GaN. A change of insulator within one group's values was 0.63 eV off, against 1.03 eV for predicting no change, but among the metal oxides alone it was hardly better than predicting no change. Barriers for electrons failed the same check (1.6 eV off, no better than no change), and oxynitrides, the interface's own dipole and the other properties are unchecked.", "properties": {"barrier for holes": {"bar": "missed, with an error in a change of 0.63 eV, where 0.5 was allowed and predicting no change gives 1.03", "least_change_taken_as_resolved": "0.65 eV"}}, "failed": {"barrier for electrons": "an error in a change of 1.63 eV, against a bar of 0.50 and 1.60 for predicting no change"}}, "known_limit": "Against 12 measured cases on GaN and SiC, ten of this method's conduction edges were within about 0.8 eV, as often high as low. MgO's was about 3 eV too low, and that of an oxide of Al and Ti 1.5 eV too high. So a change in the barrier for electrons between insulators was no better than predicting none.", "caveats": ["By our own rule, a cell is partly crystallised if its cations' strongest Bragg peak is over half a perfect crystal's. Glassy ones have 0.15 to 0.4 of it, and some lie between.", "The hybrid's gaps of these glasses can miss those of real films by about 2 eV either way. Silica's is 9.9 eV against a measured 8.9 (Afanas'ev and Stesmans, 2000), and MgO's barriers on GaN are 2.3 eV for holes and 0.1 for electrons, against a measured 1.2 and 2.8 (Supardan and colleagues, 2019)."], "quench_ps": 13.8, "partly_crystallised": false, "strongest_bragg_peak_of_the_cations": 0.123, "barriers_ev": {"electrons": 3.063, "holes": 1.913}, "r2scan_gap_at_one_k_point_ev": 2.011, "largest_force_left_ev_angstrom": 0.123, "structure_from_learned_potential": {"lattice_angstrom": [[9.228, 5.328, 0.0], [-9.228, 5.328, 0.0], [0.0, 0.0, 47.429]], "sites_fractional": [["Si", 0.9999, 0.5084, 0.5784], ["Si", 0.1724, 0.8405, 0.5776], ["Si", 0.009, 0.0144, 0.5799], ["Si", 0.1736, 0.3357, 0.5762], ["Si", 0.3297, 0.6576, 0.5785], ["Si", 0.3385, 0.167, 0.5767], ["Si", 0.4964, 0.506, 0.5777], ["Si", 0.6605, 0.8428, 0.5791], ["Si", 0.4982, 0.9983, 0.5748], ["Si", 0.6661, 0.3355, 0.576], ["Si", 0.8177, 0.6645, 0.5797], ["Si", 0.8297, 0.1761, 0.5791], ["C", 0.1672, 0.6701, 0.5656], ["C", 0.3341, 0.0017, 0.562], ["C", 0.1707, 0.1677, 0.5633], ["C", 0.3329, 0.5004, 0.5623], ["C", 0.4946, 0.8302, 0.564], ["C", 0.501, 0.3386, 0.5649], ["C", 0.6629, 0.6753, 0.5648], ["C", 0.8349, 0.0076, 0.5675], ["C", 0.6651, 0.168, 0.5633], ["C", 0.8326, 0.5054, 0.565], ["C", 0.9965, 0.8352, 0.5687], ["C", 0.0007, 0.3389, 0.5665], ["Si", 0.1671, 0.6672, 0.5251], ["Si", 0.3333, 0.0001, 0.5235], ["Si", 0.1675, 0.1665, 0.5243], ["Si", 0.3337, 0.5002, 0.5239], ["Si", 0.4987, 0.8316, 0.5245], ["Si", 0.4996, 0.3342, 0.5248], ["Si", 0.6659, 0.6688, 0.525], ["Si", 0.8338, 0.0015, 0.5258], ["Si", 0.6666, 0.1667, 0.5241], ["Si", 0.8335, 0.5015, 0.5248], ["Si", 0.9989, 0.8337, 0.526], ["Si", 0.9998, 0.3344, 0.5253], ["C", 0.1667, 0.5, 0.5115], ["C", 0.3333, 0.8333, 0.5115], ["C", 0.1667, 1.0, 0.5115], ["C", 0.3333, 0.3333, 0.5115], ["C", 0.5, 0.6667, 0.5115], ["C", 0.5, 0.1667, 0.5115], ["C", 0.6667, 0.5, 0.5115], ["C", 0.8333, 0.8333, 0.5115], ["C", 0.6667, 1.0, 0.5115], ["C", 0.8333, 0.3333, 0.5115], ["C", 0.0, 0.6667, 0.5115], ["C", 0.0, 0.1667, 0.5115], ["Si", 0.1667, 0.5, 0.4716], ["Si", 0.3333, 0.8333, 0.4716], ["Si", 0.1667, 1.0, 0.4716], ["Si", 0.3333, 0.3333, 0.4716], ["Si", 0.5, 0.6667, 0.4716], ["Si", 0.5, 0.1667, 0.4716], ["Si", 0.6667, 0.5, 0.4716], ["Si", 0.8333, 0.8333, 0.4716], ["Si", 0.6667, 1.0, 0.4716], ["Si", 0.8333, 0.3333, 0.4716], ["Si", 0.0, 0.6667, 0.4716], ["Si", 0.0, 0.1667, 0.4716], ["C", 0.1667, 0.6667, 0.4583], ["C", 0.3333, 0.0, 0.4583], ["C", 0.1667, 0.1667, 0.4583], ["C", 0.3333, 0.5, 0.4583], ["C", 0.5, 0.8333, 0.4583], ["C", 0.5, 0.3333, 0.4583], ["C", 0.6667, 0.6667, 0.4583], ["C", 0.8333, 0.0, 0.4583], ["C", 0.6667, 0.1667, 0.4583], ["C", 0.8333, 0.5, 0.4583], ["C", 0.0, 0.8333, 0.4583], ["C", 0.0, 0.3333, 0.4583], ["Si", 0.1667, 0.6667, 0.4185], ["Si", 0.3333, 0.0, 0.4185], ["Si", 0.1667, 0.1667, 0.4185], ["Si", 0.3333, 0.5, 0.4185], ["Si", 0.5, 0.8333, 0.4185], ["Si", 0.5, 0.3333, 0.4185], ["Si", 0.6667, 0.6667, 0.4185], ["Si", 0.8333, 0.0, 0.4185], ["Si", 0.6667, 0.1667, 0.4185], ["Si", 0.8333, 0.5, 0.4185], ["Si", 0.0, 0.8333, 0.4185], ["Si", 0.0, 0.3333, 0.4185], ["C", 1.0, 0.5, 0.4054], ["C", 0.1667, 0.8333, 0.4054], ["C", 0.0, 0.0, 0.4054], ["C", 0.1667, 0.3333, 0.4054], ["C", 0.3333, 0.6667, 0.4054], ["C", 0.3333, 0.1667, 0.4054], ["C", 0.5, 0.5, 0.4054], ["C", 0.6667, 0.8333, 0.4054], ["C", 0.5, 1.0, 0.4054], ["C", 0.6667, 0.3333, 0.4054], ["C", 0.8333, 0.6667, 0.4054], ["C", 0.8333, 0.1667, 0.4054], ["Si", 1.0, 0.5, 0.3654], ["Si", 0.1667, 0.8333, 0.3654], ["Si", 0.0, 0.0, 0.3654], ["Si", 0.1667, 0.3333, 0.3654], ["Si", 0.3333, 0.6667, 0.3654], ["Si", 0.3333, 0.1667, 0.3654], ["Si", 0.5, 0.5, 0.3654], ["Si", 0.6667, 0.8333, 0.3654], ["Si", 0.5, 1.0, 0.3654], ["Si", 0.6667, 0.3333, 0.3654], ["Si", 0.8333, 0.6667, 0.3654], ["Si", 0.8333, 0.1667, 0.3654], ["C", 0.1667, 0.6667, 0.3521], ["C", 0.3333, 0.0, 0.3521], ["C", 0.1667, 0.1667, 0.3521], ["C", 0.3333, 0.5, 0.3521], ["C", 0.5, 0.8333, 0.3521], ["C", 0.5, 0.3333, 0.3521], ["C", 0.6667, 0.6667, 0.3521], ["C", 0.8333, 0.0, 0.3521], ["C", 0.6667, 0.1667, 0.3521], ["C", 0.8333, 0.5, 0.3521], ["C", 0.0, 0.8333, 0.3521], ["C", 0.0, 0.3333, 0.3521], ["H", 0.1667, 0.6667, 0.3296], ["H", 0.3333, 0.0, 0.3296], ["H", 0.1667, 0.1667, 0.3296], ["H", 0.3333, 0.5, 0.3296], ["H", 0.5, 0.8333, 0.3296], ["H", 0.5, 0.3333, 0.3296], ["H", 0.6667, 0.6667, 0.3296], ["H", 0.8333, 0.0, 0.3296], ["H", 0.6667, 0.1667, 0.3296], ["H", 0.8333, 0.5, 0.3296], ["H", 0.0, 0.8333, 0.3296], ["H", 0.0, 0.3333, 0.3296], ["Si", 0.9921, 0.4875, 0.997], ["Si", 0.1722, 0.8381, 0.9967], ["Si", 0.9982, 0.0064, 0.0003], ["Si", 0.1698, 0.337, 0.0016], ["Si", 0.332, 0.6605, 0.0001], ["Si", 0.336, 0.1725, 0.0006], ["Si", 0.5071, 0.5078, 0.003], ["Si", 0.6653, 0.8355, 0.0038], ["Si", 0.4956, 0.9965, 0.0021], ["Si", 0.6555, 0.3297, 0.9987], ["Si", 0.8281, 0.665, 1.0], ["Si", 0.8244, 0.1615, 0.0015], ["C", 0.1621, 0.6633, 0.01], ["C", 0.3306, 0.0016, 0.0133], ["C", 0.1675, 0.1682, 0.0132], ["C", 0.336, 0.5006, 0.0149], ["C", 0.4947, 0.8297, 0.0144], ["C", 0.4993, 0.3366, 0.0144], ["C", 0.6705, 0.6713, 0.0158], ["C", 0.8329, 0.0013, 0.0149], ["C", 0.6611, 0.1673, 0.0136], ["C", 0.8298, 0.4961, 0.0108], ["C", 0.001, 0.8347, 0.0099], ["C", 0.9972, 0.3292, 0.0129], ["Si", 0.1653, 0.666, 0.0518], ["Si", 0.3322, 1.0, 0.0531], ["Si", 0.167, 0.167, 0.0532], ["Si", 0.334, 0.5003, 0.054], ["Si", 0.4984, 0.8321, 0.0538], ["Si", 0.5, 0.3336, 0.0537], ["Si", 0.6675, 0.6673, 0.0545], ["Si", 0.8338, 0.0006, 0.054], ["Si", 0.6656, 0.1674, 0.0533], ["Si", 0.8328, 0.4989, 0.0522], ["Si", 0.0007, 0.8337, 0.0521], ["Si", 0.9995, 0.333, 0.053], ["C", 0.1667, 0.5, 0.0662], ["C", 0.3333, 0.8333, 0.0662], ["C", 0.1667, 1.0, 0.0662], ["C", 0.3333, 0.3333, 0.0662], ["C", 0.5, 0.6667, 0.0662], ["C", 0.5, 0.1667, 0.0662], ["C", 0.6667, 0.5, 0.0662], ["C", 0.8333, 0.8333, 0.0662], ["C", 0.6667, 1.0, 0.0662], ["C", 0.8333, 0.3333, 0.0662], ["C", 0.0, 0.6667, 0.0662], ["C", 0.0, 0.1667, 0.0662], ["Si", 0.1667, 0.5, 0.1062], ["Si", 0.3333, 0.8333, 0.1062], ["Si", 0.1667, 1.0, 0.1062], ["Si", 0.3333, 0.3333, 0.1062], ["Si", 0.5, 0.6667, 0.1062], ["Si", 0.5, 0.1667, 0.1062], ["Si", 0.6667, 0.5, 0.1062], ["Si", 0.8333, 0.8333, 0.1062], ["Si", 0.6667, 1.0, 0.1062], ["Si", 0.8333, 0.3333, 0.1062], ["Si", 0.0, 0.6667, 0.1062], ["Si", 0.0, 0.1667, 0.1062], ["C", 0.1667, 0.6667, 0.1195], ["C", 0.3333, 0.0, 0.1195], ["C", 0.1667, 0.1667, 0.1195], ["C", 0.3333, 0.5, 0.1195], ["C", 0.5, 0.8333, 0.1195], ["C", 0.5, 0.3333, 0.1195], ["C", 0.6667, 0.6667, 0.1195], ["C", 0.8333, 0.0, 0.1195], ["C", 0.6667, 0.1667, 0.1195], ["C", 0.8333, 0.5, 0.1195], ["C", 0.0, 0.8333, 0.1195], ["C", 0.0, 0.3333, 0.1195], ["Si", 0.1667, 0.6667, 0.1593], ["Si", 0.3333, 0.0, 0.1593], ["Si", 0.1667, 0.1667, 0.1593], ["Si", 0.3333, 0.5, 0.1593], ["Si", 0.5, 0.8333, 0.1593], ["Si", 0.5, 0.3333, 0.1593], ["Si", 0.6667, 0.6667, 0.1593], ["Si", 0.8333, 0.0, 0.1593], ["Si", 0.6667, 0.1667, 0.1593], ["Si", 0.8333, 0.5, 0.1593], ["Si", 0.0, 0.8333, 0.1593], ["Si", 0.0, 0.3333, 0.1593], ["C", 1.0, 0.5, 0.1724], ["C", 0.1667, 0.8333, 0.1724], ["C", 0.0, 0.0, 0.1724], ["C", 0.1667, 0.3333, 0.1724], ["C", 0.3333, 0.6667, 0.1724], ["C", 0.3333, 0.1667, 0.1724], ["C", 0.5, 0.5, 0.1724], ["C", 0.6667, 0.8333, 0.1724], ["C", 0.5, 1.0, 0.1724], ["C", 0.6667, 0.3333, 0.1724], ["C", 0.8333, 0.6667, 0.1724], ["C", 0.8333, 0.1667, 0.1724], ["Si", 1.0, 0.5, 0.2123], ["Si", 0.1667, 0.8333, 0.2123], ["Si", 0.0, 0.0, 0.2123], ["Si", 0.1667, 0.3333, 0.2123], ["Si", 0.3333, 0.6667, 0.2123], ["Si", 0.3333, 0.1667, 0.2123], ["Si", 0.5, 0.5, 0.2123], ["Si", 0.6667, 0.8333, 0.2123], ["Si", 0.5, 1.0, 0.2123], ["Si", 0.6667, 0.3333, 0.2123], ["Si", 0.8333, 0.6667, 0.2123], ["Si", 0.8333, 0.1667, 0.2123], ["C", 0.1667, 0.6667, 0.2256], ["C", 0.3333, 0.0, 0.2256], ["C", 0.1667, 0.1667, 0.2256], ["C", 0.3333, 0.5, 0.2256], ["C", 0.5, 0.8333, 0.2256], ["C", 0.5, 0.3333, 0.2256], ["C", 0.6667, 0.6667, 0.2256], ["C", 0.8333, 0.0, 0.2256], ["C", 0.6667, 0.1667, 0.2256], ["C", 0.8333, 0.5, 0.2256], ["C", 0.0, 0.8333, 0.2256], ["C", 0.0, 0.3333, 0.2256], ["H", 0.1667, 0.6667, 0.2482], ["H", 0.3333, 0.0, 0.2482], ["H", 0.1667, 0.1667, 0.2482], ["H", 0.3333, 0.5, 0.2482], ["H", 0.5, 0.8333, 0.2482], ["H", 0.5, 0.3333, 0.2482], ["H", 0.6667, 0.6667, 0.2482], ["H", 0.8333, 0.0, 0.2482], ["H", 0.6667, 0.1667, 0.2482], ["H", 0.8333, 0.5, 0.2482], ["H", 0.0, 0.8333, 0.2482], ["H", 0.0, 0.3333, 0.2482], ["O", 0.7832, 0.1339, 0.9684], ["O", 0.6611, 0.8418, 0.9701], ["B", 0.4169, 0.4245, 0.9149], ["O", 0.2208, 0.8391, 0.769], ["N", 0.5942, 0.9733, 0.6574], ["O", 0.6842, 0.5335, 0.8154], ["B", 0.478, 0.9281, 0.6763], ["O", 0.4255, 0.6705, 0.8084], ["N", 0.2668, 0.4351, 0.789], ["B", 0.6934, 0.8483, 0.9423], ["O", 0.4802, 0.9779, 0.9682], ["O", 0.53, 0.2282, 0.7254], ["B", 0.3041, 0.706, 0.6989], ["O", 0.7883, 0.9964, 0.8134], ["O", 0.3565, 0.1987, 0.9658], ["O", 0.4713, 0.6825, 0.8578], ["O", 0.3579, 0.1329, 0.6107], ["B", 0.302, 0.3714, 0.8124], ["O", 0.9723, 0.7224, 0.7809], ["O", 0.1592, 0.6189, 0.7042], ["B", 0.1845, 0.3477, 0.6596], ["B", 0.9662, 0.5258, 0.8563], ["N", 0.4252, 0.4677, 0.8855], ["N", 0.778, 0.1731, 0.7411], ["B", 0.6232, 0.342, 0.7424], ["B", 0.7789, 0.9143, 0.7904], ["O", 0.6693, 0.7172, 0.9317], ["B", 0.7684, 0.0334, 0.7393], ["O", 0.0216, 0.2175, 0.8799], ["B", 0.1603, 0.1122, 0.6775], ["O", 0.4116, 0.6973, 0.7125], ["O", 0.4483, 0.2845, 0.8564], ["N", 0.0231, 0.4422, 0.8702], ["B", 0.8182, 0.1154, 0.9422], ["O", 0.9651, 0.4395, 0.9632], ["B", 0.5723, 0.939, 0.6266], ["B", 0.4099, 0.6335, 0.7376], ["N", 0.1682, 0.1724, 0.7063], ["B", 0.6576, 0.123, 0.6694], ["B", 0.4262, 0.4013, 0.8596], ["O", 0.0095, 0.8765, 0.9391], ["O", 0.6413, 0.4733, 0.7381], ["B", 0.1891, 0.0791, 0.8062], ["N", 0.8979, 0.2397, 0.8374], ["O", 0.995, 0.5268, 0.6141], ["O", 0.8043, 0.1966, 0.6138], ["B", 0.9789, 0.2949, 0.8627], ["N", 0.1626, 0.8397, 0.907], ["B", 0.1689, 0.2875, 0.7229], ["B", 0.8454, 0.2654, 0.7171], ["B", 0.1222, 0.852, 0.936], ["B", 0.0813, 0.8421, 0.664], ["N", 0.7467, 0.9338, 0.7621], ["O", 0.0478, 0.3296, 0.6691], ["N", 0.0283, 0.7071, 0.6537], ["O", 0.6417, 0.8757, 0.6134], ["O", 0.0899, 0.499, 0.9209], ["B", 0.3522, 0.0008, 0.6144], ["B", 0.7605, 0.241, 0.7676], ["O", 0.5375, 0.5363, 0.9685], ["O", 0.6756, 0.3305, 0.6104], ["N", 0.1667, 0.2292, 0.7508], ["B", 0.0024, 0.1872, 0.9079], ["N", 0.2135, 0.8624, 0.9597], ["B", 0.0932, 0.4793, 0.7127], ["B", 0.3471, 0.588, 0.7855], ["B", 0.0201, 0.0095, 0.9407], ["O", 0.9026, 0.0667, 0.6699], ["N", 0.2104, 0.3362, 0.611], ["O", 0.0486, 0.0948, 0.9174], ["N", 0.8745, 0.4617, 0.8305], ["B", 0.5831, 0.5488, 0.726], ["O", 0.2734, 0.5897, 0.8879], ["O", 0.6845, 0.2373, 0.6531], ["O", 0.2197, 0.8748, 0.6115], ["N", 0.9305, 0.2399, 0.9277], ["O", 0.5349, 0.0614, 0.6932], ["O", 0.6331, 0.5777, 0.6564], ["B", 0.877, 0.7686, 0.7746], ["B", 0.829, 0.1367, 0.8146], ["B", 0.7797, 0.5075, 0.8214], ["B", 0.1511, 0.1975, 0.6254], ["N", 0.1444, 0.9436, 0.8063], ["O", 0.4073, 0.9698, 0.9232], ["B", 0.6858, 0.6764, 0.6769], ["O", 0.8544, 0.7865, 0.7462], ["B", 0.2941, 0.4943, 0.9547], ["O", 0.4781, 0.3467, 0.9257], ["B", 0.7953, 0.87, 0.7403], ["N", 0.49, 0.5202, 0.6138], ["O", 0.7636, 0.6334, 0.6132], ["O", 0.9973, 0.0492, 0.9668], ["N", 0.2268, 0.2209, 0.8035], ["N", 0.4849, 0.989, 0.612], ["B", 0.0124, 0.619, 0.6338], ["O", 0.1938, 0.3667, 0.9675], ["O", 0.1938, 0.0109, 0.7432], ["O", 0.3174, 0.6138, 0.6117], ["N", 0.3919, 0.4551, 0.8346], ["O", 0.7012, 0.3273, 0.7636], ["B", 0.1115, 0.8334, 0.7866], ["O", 0.4743, 0.5506, 0.7408], ["B", 0.9299, 0.201, 0.6747], ["O", 0.2951, 0.4815, 0.6538], ["O", 0.3319, 0.6288, 0.9658], ["O", 0.7936, 0.6557, 0.9659], ["B", 0.8605, 0.3288, 0.8203], ["O", 0.7776, 0.8203, 0.6718], ["B", 0.2093, 0.2906, 0.7774], ["O", 0.8119, 0.201, 0.6899], ["B", 0.7211, 0.2522, 0.625], ["O", 0.3523, 0.6581, 0.7609], ["B", 0.4363, 0.6088, 0.8328], ["O", 0.6156, 0.3211, 0.9642], ["O", 0.7552, 0.9795, 0.9288], ["B", 0.073, 0.752, 0.886], ["N", 0.3613, 0.0328, 0.8772], ["O", 0.947, 0.4073, 0.7192], ["B", 0.2678, 0.9398, 0.7487], ["B", 0.1288, 0.5091, 0.8932], ["O", 0.3489, 0.4807, 0.9302], ["N", 0.9953, 0.6594, 0.8674], ["B", 0.4847, 0.2909, 0.9518], ["O", 0.1752, 0.4154, 0.7178], ["B", 0.1762, 0.1189, 0.7338], ["O", 0.6454, 0.636, 0.7041], ["B", 0.3153, 0.9469, 0.9011], ["N", 0.806, 0.2328, 0.7953], ["N", 0.185, 0.2123, 0.6551], ["B", 0.6282, 0.5786, 0.6273], ["B", 0.4826, 0.0894, 0.7185], ["B", 0.8204, 0.9442, 0.6863], ["O", 0.3889, 0.9705, 0.7329], ["B", 0.405, 0.1572, 0.8669], ["B", 0.3325, 0.4903, 0.6237], ["N", 0.7936, 0.9535, 0.7162], ["O", 0.3451, 0.8144, 0.6794], ["B", 0.6653, 0.6337, 0.9549], ["N", 0.1319, 0.9691, 0.6748], ["B", 0.3659, 0.9316, 0.9505], ["B", 0.3899, 0.5833, 0.8785], ["O", 0.8187, 0.8129, 0.7952], ["O", 0.0493, 0.0638, 0.6134], ["B", 0.9904, 0.3897, 0.9378]]}, "structure_after_r2scan": {"lattice_angstrom": [[9.228, 5.328, 0.0], [-9.228, 5.328, 0.0], [0.0, 0.0, 47.429]], "sites_fractional": [["Si", 1.0, 0.504, 0.578], ["Si", 0.1699, 0.8359, 0.5771], ["Si", 0.0084, 0.0113, 0.5796], ["Si", 0.1737, 0.3328, 0.5763], ["Si", 0.3292, 0.6544, 0.5785], ["Si", 0.3369, 0.1632, 0.5767], ["Si", 0.4968, 0.5026, 0.5778], ["Si", 0.6595, 0.8385, 0.5783], ["Si", 0.4965, 0.9949, 0.5744], ["Si", 0.6669, 0.3313, 0.577], ["Si", 0.8182, 0.6621, 0.5796], ["Si", 0.8311, 0.1714, 0.5781], ["C", 0.1665, 0.6666, 0.5653], ["C", 0.3324, 0.9985, 0.5617], ["C", 0.1704, 0.1652, 0.563], ["C", 0.3333, 0.4979, 0.5622], ["C", 0.4935, 0.8272, 0.5635], ["C", 0.5016, 0.335, 0.5654], ["C", 0.663, 0.672, 0.5645], ["C", 0.8346, 0.0037, 0.5669], ["C", 0.6649, 0.1651, 0.5634], ["C", 0.8321, 0.5018, 0.5652], ["C", 0.9957, 0.8325, 0.5682], ["C", 0.0011, 0.3359, 0.5659], ["Si", 0.1671, 0.6666, 0.5251], ["Si", 0.333, 0.9997, 0.5234], ["Si", 0.1677, 0.1662, 0.5243], ["Si", 0.3338, 0.4999, 0.524], ["Si", 0.4983, 0.831, 0.5244], ["Si", 0.4999, 0.3336, 0.525], ["Si", 0.6658, 0.6681, 0.525], ["Si", 0.8338, 0.0006, 0.5256], ["Si", 0.6664, 0.1664, 0.5242], ["Si", 0.8332, 0.5007, 0.5251], ["Si", 0.9987, 0.8331, 0.526], ["Si", 0.0002, 0.3339, 0.5252], ["C", 0.1667, 0.5, 0.5115], ["C", 0.3333, 0.8333, 0.5115], ["C", 0.1667, 1.0, 0.5115], ["C", 0.3333, 0.3333, 0.5115], ["C", 0.5, 0.6667, 0.5115], ["C", 0.5, 0.1667, 0.5115], ["C", 0.6667, 0.5, 0.5115], ["C", 0.8333, 0.8333, 0.5115], ["C", 0.6667, 1.0, 0.5115], ["C", 0.8333, 0.3333, 0.5115], ["C", 0.0, 0.6667, 0.5115], ["C", 0.0, 0.1667, 0.5115], ["Si", 0.1667, 0.5, 0.4716], ["Si", 0.3333, 0.8333, 0.4716], ["Si", 0.1667, 1.0, 0.4716], ["Si", 0.3333, 0.3333, 0.4716], ["Si", 0.5, 0.6667, 0.4716], ["Si", 0.5, 0.1667, 0.4716], ["Si", 0.6667, 0.5, 0.4716], ["Si", 0.8333, 0.8333, 0.4716], ["Si", 0.6667, 1.0, 0.4716], ["Si", 0.8333, 0.3333, 0.4716], ["Si", 0.0, 0.6667, 0.4716], ["Si", 0.0, 0.1667, 0.4716], ["C", 0.1667, 0.6667, 0.4583], ["C", 0.3333, 0.0, 0.4583], ["C", 0.1667, 0.1667, 0.4583], ["C", 0.3333, 0.5, 0.4583], ["C", 0.5, 0.8333, 0.4583], ["C", 0.5, 0.3333, 0.4583], ["C", 0.6667, 0.6667, 0.4583], ["C", 0.8333, 0.0, 0.4583], ["C", 0.6667, 0.1667, 0.4583], ["C", 0.8333, 0.5, 0.4583], ["C", 0.0, 0.8333, 0.4583], ["C", 0.0, 0.3333, 0.4583], ["Si", 0.1667, 0.6667, 0.4185], ["Si", 0.3333, 0.0, 0.4185], ["Si", 0.1667, 0.1667, 0.4185], ["Si", 0.3333, 0.5, 0.4185], ["Si", 0.5, 0.8333, 0.4185], ["Si", 0.5, 0.3333, 0.4185], ["Si", 0.6667, 0.6667, 0.4185], ["Si", 0.8333, 0.0, 0.4185], ["Si", 0.6667, 0.1667, 0.4185], ["Si", 0.8333, 0.5, 0.4185], ["Si", 0.0, 0.8333, 0.4185], ["Si", 0.0, 0.3333, 0.4185], ["C", 1.0, 0.5, 0.4054], ["C", 0.1667, 0.8333, 0.4054], ["C", 0.0, 0.0, 0.4054], ["C", 0.1667, 0.3333, 0.4054], ["C", 0.3333, 0.6667, 0.4054], ["C", 0.3333, 0.1667, 0.4054], ["C", 0.5, 0.5, 0.4054], ["C", 0.6667, 0.8333, 0.4054], ["C", 0.5, 1.0, 0.4054], ["C", 0.6667, 0.3333, 0.4054], ["C", 0.8333, 0.6667, 0.4054], ["C", 0.8333, 0.1667, 0.4054], ["Si", 1.0, 0.5, 0.3654], ["Si", 0.1667, 0.8333, 0.3654], ["Si", 0.0, 0.0, 0.3654], ["Si", 0.1667, 0.3333, 0.3654], ["Si", 0.3333, 0.6667, 0.3654], ["Si", 0.3333, 0.1667, 0.3654], ["Si", 0.5, 0.5, 0.3654], ["Si", 0.6667, 0.8333, 0.3654], ["Si", 0.5, 1.0, 0.3654], ["Si", 0.6667, 0.3333, 0.3654], ["Si", 0.8333, 0.6667, 0.3654], ["Si", 0.8333, 0.1667, 0.3654], ["C", 0.1667, 0.6667, 0.3521], ["C", 0.3333, 0.0, 0.3521], ["C", 0.1667, 0.1667, 0.3521], ["C", 0.3333, 0.5, 0.3521], ["C", 0.5, 0.8333, 0.3521], ["C", 0.5, 0.3333, 0.3521], ["C", 0.6667, 0.6667, 0.3521], ["C", 0.8333, 0.0, 0.3521], ["C", 0.6667, 0.1667, 0.3521], ["C", 0.8333, 0.5, 0.3521], ["C", 0.0, 0.8333, 0.3521], ["C", 0.0, 0.3333, 0.3521], ["H", 0.1667, 0.6667, 0.3296], ["H", 0.3333, 0.0, 0.3296], ["H", 0.1667, 0.1667, 0.3296], ["H", 0.3333, 0.5, 0.3296], ["H", 0.5, 0.8333, 0.3296], ["H", 0.5, 0.3333, 0.3296], ["H", 0.6667, 0.6667, 0.3296], ["H", 0.8333, 0.0, 0.3296], ["H", 0.6667, 0.1667, 0.3296], ["H", 0.8333, 0.5, 0.3296], ["H", 0.0, 0.8333, 0.3296], ["H", 0.0, 0.3333, 0.3296], ["Si", 0.9927, 0.4868, 0.9971], ["Si", 0.1733, 0.8369, 0.9965], ["Si", 0.9985, 0.0045, 0.0007], ["Si", 0.1694, 0.3359, 0.0016], ["Si", 0.3332, 0.6597, 0.9999], ["Si", 0.3369, 0.1715, 0.0005], ["Si", 0.5079, 0.5068, 0.0027], ["Si", 0.666, 0.8354, 0.0032], ["Si", 0.4967, 0.996, 0.0018], ["Si", 0.6571, 0.3288, 0.9988], ["Si", 0.8291, 0.6642, 0.0001], ["Si", 0.8259, 0.1611, 0.0011], ["C", 0.1632, 0.6625, 0.01], ["C", 0.3318, 0.001, 0.0132], ["C", 0.1683, 0.1675, 0.0132], ["C", 0.3368, 0.4997, 0.0149], ["C", 0.4958, 0.8293, 0.0142], ["C", 0.5001, 0.336, 0.0144], ["C", 0.6708, 0.6711, 0.0156], ["C", 0.8331, 0.0005, 0.0149], ["C", 0.6623, 0.1663, 0.0134], ["C", 0.8308, 0.4958, 0.011], ["C", 0.0018, 0.8337, 0.0102], ["C", 0.9976, 0.3286, 0.0131], ["Si", 0.1655, 0.6657, 0.0517], ["Si", 0.3324, 0.9999, 0.0529], ["Si", 0.1673, 0.167, 0.0532], ["Si", 0.3343, 0.5001, 0.0538], ["Si", 0.4985, 0.8319, 0.0536], ["Si", 0.5, 0.3336, 0.0536], ["Si", 0.6675, 0.6674, 0.0542], ["Si", 0.8336, 0.0003, 0.0539], ["Si", 0.6657, 0.1671, 0.0531], ["Si", 0.8327, 0.4986, 0.0521], ["Si", 0.0008, 0.8333, 0.0521], ["Si", 0.9993, 0.3326, 0.053], ["C", 0.1667, 0.5, 0.0662], ["C", 0.3333, 0.8333, 0.0662], ["C", 0.1667, 1.0, 0.0662], ["C", 0.3333, 0.3333, 0.0662], ["C", 0.5, 0.6667, 0.0662], ["C", 0.5, 0.1667, 0.0662], ["C", 0.6667, 0.5, 0.0662], ["C", 0.8333, 0.8333, 0.0662], ["C", 0.6667, 1.0, 0.0662], ["C", 0.8333, 0.3333, 0.0662], ["C", 0.0, 0.6667, 0.0662], ["C", 0.0, 0.1667, 0.0662], ["Si", 0.1667, 0.5, 0.1062], ["Si", 0.3333, 0.8333, 0.1062], ["Si", 0.1667, 1.0, 0.1062], ["Si", 0.3333, 0.3333, 0.1062], ["Si", 0.5, 0.6667, 0.1062], ["Si", 0.5, 0.1667, 0.1062], ["Si", 0.6667, 0.5, 0.1062], ["Si", 0.8333, 0.8333, 0.1062], ["Si", 0.6667, 1.0, 0.1062], ["Si", 0.8333, 0.3333, 0.1062], ["Si", 0.0, 0.6667, 0.1062], ["Si", 0.0, 0.1667, 0.1062], ["C", 0.1667, 0.6667, 0.1195], ["C", 0.3333, 0.0, 0.1195], ["C", 0.1667, 0.1667, 0.1195], ["C", 0.3333, 0.5, 0.1195], ["C", 0.5, 0.8333, 0.1195], ["C", 0.5, 0.3333, 0.1195], ["C", 0.6667, 0.6667, 0.1195], ["C", 0.8333, 0.0, 0.1195], ["C", 0.6667, 0.1667, 0.1195], ["C", 0.8333, 0.5, 0.1195], ["C", 0.0, 0.8333, 0.1195], ["C", 0.0, 0.3333, 0.1195], ["Si", 0.1667, 0.6667, 0.1593], ["Si", 0.3333, 0.0, 0.1593], ["Si", 0.1667, 0.1667, 0.1593], ["Si", 0.3333, 0.5, 0.1593], ["Si", 0.5, 0.8333, 0.1593], ["Si", 0.5, 0.3333, 0.1593], ["Si", 0.6667, 0.6667, 0.1593], ["Si", 0.8333, 0.0, 0.1593], ["Si", 0.6667, 0.1667, 0.1593], ["Si", 0.8333, 0.5, 0.1593], ["Si", 0.0, 0.8333, 0.1593], ["Si", 0.0, 0.3333, 0.1593], ["C", 1.0, 0.5, 0.1724], ["C", 0.1667, 0.8333, 0.1724], ["C", 0.0, 0.0, 0.1724], ["C", 0.1667, 0.3333, 0.1724], ["C", 0.3333, 0.6667, 0.1724], ["C", 0.3333, 0.1667, 0.1724], ["C", 0.5, 0.5, 0.1724], ["C", 0.6667, 0.8333, 0.1724], ["C", 0.5, 1.0, 0.1724], ["C", 0.6667, 0.3333, 0.1724], ["C", 0.8333, 0.6667, 0.1724], ["C", 0.8333, 0.1667, 0.1724], ["Si", 1.0, 0.5, 0.2123], ["Si", 0.1667, 0.8333, 0.2123], ["Si", 0.0, 0.0, 0.2123], ["Si", 0.1667, 0.3333, 0.2123], ["Si", 0.3333, 0.6667, 0.2123], ["Si", 0.3333, 0.1667, 0.2123], ["Si", 0.5, 0.5, 0.2123], ["Si", 0.6667, 0.8333, 0.2123], ["Si", 0.5, 1.0, 0.2123], ["Si", 0.6667, 0.3333, 0.2123], ["Si", 0.8333, 0.6667, 0.2123], ["Si", 0.8333, 0.1667, 0.2123], ["C", 0.1667, 0.6667, 0.2256], ["C", 0.3333, 0.0, 0.2256], ["C", 0.1667, 0.1667, 0.2256], ["C", 0.3333, 0.5, 0.2256], ["C", 0.5, 0.8333, 0.2256], ["C", 0.5, 0.3333, 0.2256], ["C", 0.6667, 0.6667, 0.2256], ["C", 0.8333, 0.0, 0.2256], ["C", 0.6667, 0.1667, 0.2256], ["C", 0.8333, 0.5, 0.2256], ["C", 0.0, 0.8333, 0.2256], ["C", 0.0, 0.3333, 0.2256], ["H", 0.1667, 0.6667, 0.2482], ["H", 0.3333, 0.0, 0.2482], ["H", 0.1667, 0.1667, 0.2482], ["H", 0.3333, 0.5, 0.2482], ["H", 0.5, 0.8333, 0.2482], ["H", 0.5, 0.3333, 0.2482], ["H", 0.6667, 0.6667, 0.2482], ["H", 0.8333, 0.0, 0.2482], ["H", 0.6667, 0.1667, 0.2482], ["H", 0.8333, 0.5, 0.2482], ["H", 0.0, 0.8333, 0.2482], ["H", 0.0, 0.3333, 0.2482], ["O", 0.7867, 0.135, 0.9679], ["O", 0.6614, 0.8421, 0.9696], ["B", 0.4208, 0.4219, 0.9153], ["O", 0.2821, 0.8163, 0.7662], ["N", 0.576, 0.9524, 0.6556], ["O", 0.7109, 0.5206, 0.8115], ["B", 0.4816, 0.9096, 0.6787], ["O", 0.4489, 0.6465, 0.806], ["N", 0.3292, 0.4092, 0.7857], ["B", 0.7009, 0.8496, 0.9422], ["O", 0.481, 0.9774, 0.9679], ["O", 0.6178, 0.2417, 0.7257], ["B", 0.3375, 0.6811, 0.7021], ["O", 0.8848, 0.0041, 0.8197], ["O", 0.3579, 0.1966, 0.9658], ["O", 0.464, 0.6669, 0.8555], ["O", 0.3541, 0.1253, 0.6103], ["B", 0.3569, 0.3531, 0.8113], ["O", 0.0359, 0.7076, 0.7803], ["O", 0.2006, 0.5881, 0.7102], ["B", 0.1961, 0.3383, 0.6614], ["B", 0.9765, 0.5199, 0.8583], ["N", 0.4328, 0.4679, 0.8862], ["N", 0.8182, 0.1534, 0.75], ["B", 0.6877, 0.3401, 0.7475], ["B", 0.8622, 0.9157, 0.7969], ["O", 0.6747, 0.7176, 0.9318], ["B", 0.8119, 0.0176, 0.7476], ["O", 0.0849, 0.255, 0.8849], ["B", 0.1881, 0.0993, 0.6742], ["O", 0.4593, 0.6762, 0.7093], ["O", 0.468, 0.2796, 0.8627], ["N", 0.0519, 0.4557, 0.8723], ["B", 0.8314, 0.1175, 0.9424], ["O", 0.9639, 0.4389, 0.9634], ["B", 0.5583, 0.9211, 0.625], ["B", 0.4742, 0.6256, 0.7349], ["N", 0.2118, 0.1455, 0.7041], ["B", 0.6356, 0.0978, 0.6657], ["B", 0.4432, 0.3957, 0.8619], ["O", 0.0104, 0.871, 0.939], ["O", 0.7076, 0.4726, 0.745], ["B", 0.2636, 0.0618, 0.8057], ["N", 0.9341, 0.2356, 0.8439], ["O", 0.9972, 0.515, 0.6136], ["O", 0.8121, 0.1887, 0.6128], ["B", 0.0224, 0.3115, 0.867], ["N", 0.1618, 0.8329, 0.9067], ["B", 0.2277, 0.2606, 0.7225], ["B", 0.8963, 0.2518, 0.7272], ["B", 0.1227, 0.8462, 0.9356], ["B", 0.0999, 0.8248, 0.6626], ["N", 0.8069, 0.923, 0.77], ["O", 0.0681, 0.3194, 0.6742], ["N", 0.035, 0.6823, 0.656], ["O", 0.6362, 0.8659, 0.6123], ["O", 0.1039, 0.505, 0.9232], ["B", 0.3455, 0.9924, 0.6145], ["B", 0.7906, 0.2139, 0.7753], ["O", 0.5404, 0.5344, 0.9683], ["O", 0.681, 0.3201, 0.6116], ["N", 0.2441, 0.2007, 0.749], ["B", 0.0353, 0.2016, 0.911], ["N", 0.2142, 0.8591, 0.9595], ["B", 0.1481, 0.4513, 0.7198], ["B", 0.3926, 0.5616, 0.7823], ["B", 0.0264, 0.0056, 0.9416], ["O", 0.9165, 0.0557, 0.6764], ["N", 0.213, 0.3321, 0.6109], ["O", 0.0702, 0.0995, 0.9196], ["N", 0.8803, 0.4371, 0.8342], ["B", 0.6662, 0.5471, 0.7274], ["O", 0.298, 0.6049, 0.8919], ["O", 0.7083, 0.2267, 0.6542], ["O", 0.2136, 0.8666, 0.6108], ["N", 0.9475, 0.2429, 0.9289], ["O", 0.5544, 0.0554, 0.693], ["O", 0.6383, 0.5841, 0.6562], ["B", 0.9413, 0.7583, 0.7776], ["B", 0.8808, 0.1273, 0.8216], ["B", 0.7941, 0.4857, 0.8215], ["B", 0.1535, 0.193, 0.6251], ["N", 0.2224, 0.928, 0.8039], ["O", 0.4067, 0.9596, 0.9228], ["B", 0.7175, 0.6611, 0.6784], ["O", 0.8981, 0.7686, 0.7502], ["B", 0.2947, 0.4922, 0.9548], ["O", 0.4828, 0.3441, 0.9259], ["B", 0.8398, 0.8551, 0.7468], ["N", 0.4924, 0.5188, 0.6138], ["O", 0.7651, 0.6313, 0.6129], ["O", 0.9957, 0.0411, 0.9673], ["N", 0.2985, 0.2033, 0.8027], ["N", 0.4777, 0.9795, 0.6113], ["B", 0.0206, 0.6022, 0.6346], ["O", 0.1907, 0.3664, 0.9677], ["O", 0.2565, 0.9758, 0.735], ["O", 0.3171, 0.6098, 0.6117], ["N", 0.4199, 0.4411, 0.835], ["O", 0.739, 0.3074, 0.7709], ["B", 0.1784, 0.8136, 0.7847], ["O", 0.5689, 0.5782, 0.7396], ["B", 0.9504, 0.1932, 0.6824], ["O", 0.3004, 0.4732, 0.6538], ["O", 0.3354, 0.6278, 0.9657], ["O", 0.7957, 0.6534, 0.966], ["B", 0.8728, 0.3034, 0.8266], ["O", 0.7929, 0.8087, 0.6778], ["B", 0.2833, 0.2648, 0.7754], ["O", 0.8531, 0.203, 0.7004], ["B", 0.7351, 0.2457, 0.625], ["O", 0.3974, 0.6286, 0.7574], ["B", 0.449, 0.5895, 0.8316], ["O", 0.6174, 0.3184, 0.9644], ["O", 0.7704, 0.9816, 0.929], ["B", 0.0693, 0.7474, 0.8856], ["N", 0.3636, 0.0114, 0.8753], ["O", 0.015, 0.3823, 0.7325], ["B", 0.3386, 0.9256, 0.7477], ["B", 0.1525, 0.5233, 0.896], ["O", 0.3499, 0.4722, 0.931], ["N", 0.9913, 0.6528, 0.8671], ["B", 0.4872, 0.289, 0.9521], ["O", 0.2342, 0.3891, 0.7187], ["B", 0.2366, 0.0879, 0.7298], ["O", 0.7207, 0.5849, 0.7015], ["B", 0.3154, 0.934, 0.9004], ["N", 0.8214, 0.1977, 0.8036], ["N", 0.1956, 0.2045, 0.6543], ["B", 0.6305, 0.5798, 0.6275], ["B", 0.554, 0.0992, 0.7214], ["B", 0.8435, 0.9325, 0.693], ["O", 0.4828, 0.9902, 0.74], ["B", 0.4163, 0.1456, 0.8697], ["B", 0.3348, 0.4853, 0.6238], ["N", 0.8257, 0.9358, 0.7233], ["O", 0.3577, 0.8, 0.687], ["B", 0.6684, 0.6327, 0.9549], ["N", 0.1657, 0.9609, 0.6679], ["B", 0.3661, 0.927, 0.9502], ["B", 0.3988, 0.5828, 0.8788], ["O", 0.9098, 0.8185, 0.7999], ["O", 0.0473, 0.0613, 0.6129], ["B", 0.0008, 0.3925, 0.9388]]}, "definitions": "The barrier for holes is the channel's valence edge less the insulator's, and that for electrons is the insulator's conduction edge less the channel's. By our own rule, the glass's valence edge passes over one filled level for every 20 anions, which in oxides usually puts it 0.2 to 0.7 eV under the highest, and with nitrogen can put it further. Its conduction edge passes over up to as many empty levels that are spread over fewer than ten atoms.", "run_times": ["r²SCAN and HSE06 on the channel's crystal (8 atoms): 8 s on 16 vCPUs (Intel Xeon).", "melt, quench and vibrations of the glass with PET-MAD, 6 runs (136 atoms): 3,403 to 3,578 s each on 4 vCPUs (AMD EPYC).", "r²SCAN relaxation of the glass in the DFT code, 6 runs (136 atoms): 225 to 454 s each on 16 vCPUs (AMD EPYC).", "levels of the glass in the DFT code, once with HSE06 and twice with dielectric-dependent PBE0, 6 runs (136 atoms): 219 to 426 s each on 16 vCPUs (AMD EPYC, Intel Xeon).", "melt and quench of the insulator on the channel with PET-MAD, 10 runs (312 atoms): 802 to 2,754 s each on 16 vCPUs (AMD EPYC, Intel Xeon).", "r²SCAN relaxation of the stack in the DFT code, 10 runs (408 atoms): 180 to 572 s each on 16 vCPUs (Intel Xeon)."]}